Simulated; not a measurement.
{"formula": "Y2RuO6", "space_group": "P2_1/c", "property": "band gap", "method": {"name": "HSE06, without phonons or spin–orbit coupling", "program": "dft", "known_error": "In our one test on a magnet of a 4d or 5d metal HSE06's gap was about 2 eV wider than the measured one, and in 44 magnetic insulators of 3d metals it missed by 0.7 eV on average."}, "notes": ["Whether the gap is direct is judged in the zone of the magnetic cell, which is twice as large as the crystal's primitive cell and folds its bands.", "The remaining notes are on the crystal's structure and ground state.", "r²SCAN can choose the wrong magnetic order, or give one to a crystal that really has none."], "caution": "Some of these results are doubtful; see the notes after them.", "values": {"band_gap_eV": 1.25, "gap_type": "indirect", "least_direct_gap_eV": 1.34}, "structure": {"cell": {"a": 5.336, "b": 5.832, "c": 8.641, "beta": 121.14}, "sites": [["Y", "4e", 0.3015, 0.0948, 0.7595], ["Ru", "2a", 0, 0, 0], ["O", "4e", 0.083, 0.0592, 0.2358], ["O", "4e", 0.2207, 0.7245, 0.0792], ["O", "4e", 0.3561, 0.1647, 0.056]], "relaxed_in": "r²SCAN", "starting_structure": "a calculated one from the Alexandria database"}, "ground_state": {"method": "r²SCAN", "program": "dft", "energy_above_hull_meV_per_atom": 85, "band_gap_eV": 0.12, "magnetic_order": "antiferromagnetic"}, "notes_on_the_results": {"notes": ["HSE06 can hold up moments and open a false gap in a compound of a 4d or 5d metal that is really a metal, as many ruthenates and molybdates are.", "The remaining notes are on the crystal's structure and ground state.", "The ground state leaves out spin–orbit coupling, which is strong on Ru, and can change or remove the moments, and with them the order and any gap."]}, "run_times": {"this_property": ["HSE06 single point with band energies (36 atoms, 18 k-points, bands at 3 k-points, spin-polarised): 81 s on 16 vCPUs (AMD EPYC)."]}}